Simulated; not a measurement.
{"material": "amorphous Zn₀.₇Y₀.₃O₀.₇N₀.₃ on 4H-SiC", "family": "amorphous insulators on GaN and silicon carbide", "design": {"channel": "4H-SiC", "host": "Zn", "guest": "Y", "share": 0.3, "nitrogen": 0.3}, "what": "band alignment of amorphous Zn₀.₇Y₀.₃O₀.₇N₀.₃ on 4H-SiC(0001)", "method": "The line-up is the mean of 10 stacks in r²SCAN, and the insulator's edges are the median of 6 vibrating cells in dielectric-dependent PBE0. All were quenched with the learned potential PET-MAD. The channel's edges are HSE06's, with spin–orbit coupling. The code is our DFT code, but for the channel's lattice and spin–orbit shift and the permittivity, which are VASP's. The interfaces are abrupt, with no interlayer. A stack has a gap if r²SCAN gives it over 0.3 eV at its one k-point. The others are averaged in, and the barriers are unsound if they are the majority. The optical permittivity is from r²SCAN in VASP.", "check_against_measurements": {"summary": "Barriers for holes were compared with 18 photoemission values from three groups, mostly of simple oxides on GaN. A change of insulator within one group's values was 0.63 eV off, against 1.03 eV for predicting no change, but among the metal oxides alone it was hardly better than predicting no change. Barriers for electrons failed the same check (1.6 eV off, no better than no change), and oxynitrides, the interface's own dipole and the other properties are unchecked.", "properties": {"barrier for holes": {"bar": "missed, with an error in a change of 0.63 eV, where 0.5 was allowed and predicting no change gives 1.03", "least_change_taken_as_resolved": "0.65 eV"}}, "failed": {"barrier for electrons": "an error in a change of 1.63 eV, against a bar of 0.50 and 1.60 for predicting no change"}}, "caveats": ["The hybrid's gaps of these glasses can miss those of real films by about 2 eV either way. Silica's is 9.9 eV against a measured 8.9 (Afanas'ev and Stesmans, 2000), and MgO's barriers on GaN are 2.3 eV for holes and 0.1 for electrons, against a measured 1.2 and 2.8 (Supardan and colleagues, 2019)."], "caution": "Some of these results are doubtful; see the notes after them.", "percent_of_stacks_with_a_gap": 60.0, "channel_gap_ev": 3.137, "values": {"electron_barrier_ev": -1.468, "hole_barrier_ev": 1.014, "insulator_gap_ev": 2.683, "density_g_cm3": 5.123, "optical_permittivity": 4.729}, "standard_errors_of_sampling": {"electron_barrier_ev": 0.124, "hole_barrier_ev": 0.1, "insulator_gap_ev": 0.115, "density_g_cm3": 0.042, "optical_permittivity": 0.04}, "definitions": "The barrier for holes is the channel's valence edge less the insulator's, and that for electrons is the insulator's conduction edge less the channel's. By our own rule, the glass's valence edge passes over one filled level for every 20 anions, which in oxides usually puts it 0.2 to 0.7 eV under the highest, and with nitrogen can put it further. Its conduction edge passes over up to as many empty levels that are spread over fewer than ten atoms.", "notes_on_the_results": {"known_limit": "Against 12 measured cases on GaN and SiC, ten of this method's conduction edges were within about 0.8 eV, as often high as low. MgO's was about 3 eV too low, and that of an oxide of Al and Ti 1.5 eV too high. So a change in the barrier for electrons between insulators was no better than predicting none. "}, "run_times": ["r²SCAN and HSE06 on the channel's crystal in our DFT code (8 atoms): 8 s on 16 vCPUs (Intel Xeon).", "melt, quench and vibrations of the glass with PET-MAD, 6 runs (126 atoms): 3,114 to 3,399 s each on 4 vCPUs (AMD EPYC).", "r²SCAN relaxation of the glass in our DFT code, 6 runs (126 atoms): 199 to 712 s each on 16 vCPUs (AMD EPYC, Intel Xeon).", "levels of the glass in our DFT code, once with HSE06 and twice with dielectric-dependent PBE0, 6 runs (126 atoms): 423 to 978 s each on 16 vCPUs (AMD EPYC, Intel Xeon).", "melt and quench of the insulator on the channel with PET-MAD, 10 runs (298 atoms): 937 to 2,145 s each on 16 vCPUs (AMD EPYC).", "r²SCAN relaxation of the stack in our DFT code, 10 runs (394 atoms): 238 to 745 s each on 16 vCPUs (AMD EPYC, Intel Xeon)."]}